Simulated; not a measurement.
{"material": "amorphous Ga₀.₉Al₀.₁O₁.₅ on GaN", "family": "amorphous insulators on GaN and silicon carbide", "design": {"channel": "GaN", "host": "Ga", "guest": "Al", "share": 0.1, "nitrogen": 0}, "what": "one periodic stack of amorphous Ga₀.₉Al₀.₁O₁.₅ and GaN(0001), with two interfaces", "formula": "Al5Ga167H18N120O87", "method": "Quenched from the melt with the learned potential PET-MAD, and partly relaxed in r²SCAN with the channel's inner planes held. The barriers use this stack's line-up, HSE06 edges for the channel, and dielectric-dependent PBE0 edges for the vibrating glass. The channel is two mirrored halves, whose backs are capped with hydrogen and face each other across a gap.", "check_against_measurements": {"summary": "Barriers for holes were compared with 18 photoemission values from three groups, mostly of simple oxides on GaN. A change of insulator within one group's values was 0.63 eV off, against 1.03 eV for predicting no change, but among the metal oxides alone it was hardly better than predicting no change. Barriers for electrons failed the same check (1.6 eV off, no better than no change), and oxynitrides, the interface's own dipole and the other properties are unchecked.", "properties": {"barrier for holes": {"bar": "missed, with an error in a change of 0.63 eV, where 0.5 was allowed and predicting no change gives 1.03", "least_change_taken_as_resolved": "0.65 eV"}}, "failed": {"barrier for electrons": "an error in a change of 1.63 eV, against a bar of 0.50 and 1.60 for predicting no change"}}, "known_limit": "Against 12 measured cases on GaN and SiC, ten of this method's conduction edges were within about 0.8 eV, as often high as low. MgO's was about 3 eV too low, and that of an oxide of Al and Ti 1.5 eV too high. So a change in the barrier for electrons between insulators was no better than predicting none.", "caveats": ["By our own rule, a cell is partly crystallised if its cations' strongest Bragg peak is over half a perfect crystal's. Glassy ones have 0.15 to 0.4 of it, and some lie between.", "The hybrid's gaps of these glasses can miss those of real films by about 2 eV either way. Silica's is 9.9 eV against a measured 8.9 (Afanas'ev and Stesmans, 2000), and MgO's barriers on GaN are 2.3 eV for holes and 0.1 for electrons, against a measured 1.2 and 2.8 (Supardan and colleagues, 2019)."], "against_photoemission": "This very pair wasn't compared. In the check's Ga₂O₃ on GaN, the insulator's conduction edge over the channel's valence edge is 0.38 eV below one group's measured value, and the barrier for holes is within 0.1 eV of one group's measured value. This design may miss by another amount.", "quench_ps": 13.8, "partly_crystallised": false, "strongest_bragg_peak_of_the_cations": 0.243, "barriers_ev": {"electrons": 1.045, "holes": 0.729}, "r2scan_gap_at_one_k_point_ev": 1.347, "largest_force_left_ev_angstrom": 0.104, "structure_from_learned_potential": {"lattice_angstrom": [[9.567, 5.524, 0.0], [-9.567, 5.524, 0.0], [0.0, 0.0, 47.509]], "sites_fractional": [["Ga", 0.9968, 0.4971, 0.5896], ["Ga", 0.1669, 0.8302, 0.5927], ["Ga", 0.9971, 0.001, 0.5923], ["Ga", 0.1667, 0.3302, 0.5918], ["Ga", 0.3256, 0.6617, 0.5906], ["Ga", 0.3341, 0.167, 0.5898], ["Ga", 0.5016, 0.5005, 0.5892], ["Ga", 0.6629, 0.83, 0.5892], ["Ga", 0.5001, 0.9992, 0.589], ["Ga", 0.6632, 0.3316, 0.5894], ["Ga", 0.8307, 0.662, 0.5918], ["Ga", 0.8314, 0.1645, 0.5907], ["N", 0.1631, 0.6658, 0.5766], ["N", 0.3304, 0.9974, 0.5773], ["N", 0.1655, 0.164, 0.5773], ["N", 0.3322, 0.4981, 0.5773], ["N", 0.4943, 0.8287, 0.5769], ["N", 0.4985, 0.3333, 0.5762], ["N", 0.6679, 0.6659, 0.5765], ["N", 0.8307, 0.9972, 0.5769], ["N", 0.6659, 0.1666, 0.5763], ["N", 0.83, 0.4975, 0.5765], ["N", 0.9995, 0.8325, 0.5796], ["N", 0.0009, 0.3309, 0.5777], ["Ga", 0.1664, 0.6672, 0.536], ["Ga", 0.3324, 0.9991, 0.5362], ["Ga", 0.1662, 0.1664, 0.5363], ["Ga", 0.3328, 0.4996, 0.5361], ["Ga", 0.499, 0.8323, 0.5359], ["Ga", 0.4999, 0.3333, 0.5355], ["Ga", 0.6673, 0.6665, 0.5357], ["Ga", 0.8335, 0.9999, 0.5361], ["Ga", 0.667, 0.1669, 0.5356], ["Ga", 0.833, 0.5, 0.5359], ["Ga", 0.0002, 0.8334, 0.5373], ["Ga", 0.0004, 0.333, 0.5364], ["N", 0.0, 0.5, 0.5224], ["N", 0.1667, 0.8333, 0.5224], ["N", 0.0, 0.0, 0.5224], ["N", 0.1667, 0.3333, 0.5224], ["N", 0.3333, 0.6667, 0.5224], ["N", 0.3333, 0.1667, 0.5224], ["N", 0.5, 0.5, 0.5224], ["N", 0.6667, 0.8333, 0.5224], ["N", 0.5, 0.0, 0.5224], ["N", 0.6667, 0.3333, 0.5224], ["N", 0.8333, 0.6667, 0.5224], ["N", 0.8333, 0.1667, 0.5224], ["Ga", 0.0, 0.5, 0.4812], ["Ga", 0.1667, 0.8333, 0.4812], ["Ga", 0.0, 0.0, 0.4812], ["Ga", 0.1667, 0.3333, 0.4812], ["Ga", 0.3333, 0.6667, 0.4812], ["Ga", 0.3333, 0.1667, 0.4812], ["Ga", 0.5, 0.5, 0.4812], ["Ga", 0.6667, 0.8333, 0.4812], ["Ga", 0.5, 0.0, 0.4812], ["Ga", 0.6667, 0.3333, 0.4812], ["Ga", 0.8333, 0.6667, 0.4812], ["Ga", 0.8333, 0.1667, 0.4812], ["N", 0.1667, 0.6667, 0.4678], ["N", 0.3333, 1.0, 0.4678], ["N", 0.1667, 0.1667, 0.4678], ["N", 0.3333, 0.5, 0.4678], ["N", 0.5, 0.8333, 0.4678], ["N", 0.5, 0.3333, 0.4678], ["N", 0.6667, 0.6667, 0.4678], ["N", 0.8333, 1.0, 0.4678], ["N", 0.6667, 0.1667, 0.4678], ["N", 0.8333, 0.5, 0.4678], ["N", 0.0, 0.8333, 0.4678], ["N", 1.0, 0.3333, 0.4678], ["Ga", 0.1667, 0.6667, 0.4266], ["Ga", 0.3333, 1.0, 0.4266], ["Ga", 0.1667, 0.1667, 0.4266], ["Ga", 0.3333, 0.5, 0.4266], ["Ga", 0.5, 0.8333, 0.4266], ["Ga", 0.5, 0.3333, 0.4266], ["Ga", 0.6667, 0.6667, 0.4266], ["Ga", 0.8333, 1.0, 0.4266], ["Ga", 0.6667, 0.1667, 0.4266], ["Ga", 0.8333, 0.5, 0.4266], ["Ga", 0.0, 0.8333, 0.4266], ["Ga", 1.0, 0.3333, 0.4266], ["N", 0.0, 0.5, 0.4131], ["N", 0.1667, 0.8333, 0.4131], ["N", 0.0, 0.0, 0.4131], ["N", 0.1667, 0.3333, 0.4131], ["N", 0.3333, 0.6667, 0.4131], ["N", 0.3333, 0.1667, 0.4131], ["N", 0.5, 0.5, 0.4131], ["N", 0.6667, 0.8333, 0.4131], ["N", 0.5, 0.0, 0.4131], ["N", 0.6667, 0.3333, 0.4131], ["N", 0.8333, 0.6667, 0.4131], ["N", 0.8333, 0.1667, 0.4131], ["Ga", 0.0, 0.5, 0.3719], ["Ga", 0.1667, 0.8333, 0.3719], ["Ga", 0.0, 0.0, 0.3719], ["Ga", 0.1667, 0.3333, 0.3719], ["Ga", 0.3333, 0.6667, 0.3719], ["Ga", 0.3333, 0.1667, 0.3719], ["Ga", 0.5, 0.5, 0.3719], ["Ga", 0.6667, 0.8333, 0.3719], ["Ga", 0.5, 0.0, 0.3719], ["Ga", 0.6667, 0.3333, 0.3719], ["Ga", 0.8333, 0.6667, 0.3719], ["Ga", 0.8333, 0.1667, 0.3719], ["N", 0.1667, 0.6667, 0.3584], ["N", 0.3333, 1.0, 0.3584], ["N", 0.1667, 0.1667, 0.3584], ["N", 0.3333, 0.5, 0.3584], ["N", 0.5, 0.8333, 0.3584], ["N", 0.5, 0.3333, 0.3584], ["N", 0.6667, 0.6667, 0.3584], ["N", 0.8333, 1.0, 0.3584], ["N", 0.6667, 0.1667, 0.3584], ["N", 0.8333, 0.5, 0.3584], ["N", 0.0, 0.8333, 0.3584], ["N", 1.0, 0.3333, 0.3584], ["H", 0.3333, 1.0, 0.337], ["H", 0.1667, 0.1667, 0.337], ["H", 0.3333, 0.5, 0.337], ["H", 0.5, 0.8333, 0.337], ["H", 0.6667, 0.6667, 0.337], ["H", 0.6667, 0.1667, 0.337], ["H", 0.8333, 0.5, 0.337], ["H", 0.0, 0.8333, 0.337], ["H", 1.0, 0.3333, 0.337], ["Ga", 0.0059, 0.5049, 0.0025], ["Ga", 0.1743, 0.8354, 0.0013], ["Ga", 0.9986, 0.9992, 0.0035], ["Ga", 0.1648, 0.3277, 0.9984], ["Ga", 0.3355, 0.6678, 0.0006], ["Ga", 0.3333, 0.1683, 0.0026], ["Ga", 0.5023, 0.5015, 0.0006], ["Ga", 0.6672, 0.8353, 0.0015], ["Ga", 0.5039, 0.0076, 0.9995], ["Ga", 0.6696, 0.3359, 0.9995], ["Ga", 0.835, 0.6691, 0.9998], ["Ga", 0.8364, 0.1735, 0.9981], ["N", 0.1726, 0.6696, 0.0152], ["N", 0.3378, 0.0039, 0.0146], ["N", 0.1655, 0.1674, 0.0146], ["N", 0.3316, 0.4965, 0.0123], ["N", 0.5008, 0.8378, 0.0129], ["N", 0.5029, 0.3356, 0.0134], ["N", 0.6685, 0.6683, 0.0144], ["N", 0.832, 0.0054, 0.0135], ["N", 0.672, 0.1717, 0.0131], ["N", 0.8357, 0.5032, 0.0131], ["N", 0.0032, 0.8318, 0.0136], ["N", 0.0026, 0.3334, 0.0131], ["Ga", 0.1679, 0.6674, 0.0555], ["Ga", 0.3342, 0.0002, 0.0552], ["Ga", 0.1668, 0.1676, 0.0554], ["Ga", 0.3325, 0.4989, 0.0542], ["Ga", 0.4998, 0.8343, 0.0545], ["Ga", 0.501, 0.334, 0.0548], ["Ga", 0.6671, 0.6667, 0.0551], ["Ga", 0.8326, 0.0015, 0.0548], ["Ga", 0.6677, 0.1674, 0.0543], ["Ga", 0.8333, 0.5005, 0.0545], ["Ga", 0.0004, 0.8322, 0.0549], ["Ga", 0.0003, 0.3323, 0.0544], ["N", 0.0, 0.5, 0.0681], ["N", 0.1667, 0.8333, 0.0681], ["N", 0.0, 0.0, 0.0681], ["N", 0.1667, 0.3333, 0.0681], ["N", 0.3333, 0.6667, 0.0681], ["N", 0.3333, 0.1667, 0.0681], ["N", 0.5, 0.5, 0.0681], ["N", 0.6667, 0.8333, 0.0681], ["N", 0.5, 0.0, 0.0681], ["N", 0.6667, 0.3333, 0.0681], ["N", 0.8333, 0.6667, 0.0681], ["N", 0.8333, 0.1667, 0.0681], ["Ga", 0.0, 0.5, 0.1093], ["Ga", 0.1667, 0.8333, 0.1093], ["Ga", 0.0, 0.0, 0.1093], ["Ga", 0.1667, 0.3333, 0.1093], ["Ga", 0.3333, 0.6667, 0.1093], ["Ga", 0.3333, 0.1667, 0.1093], ["Ga", 0.5, 0.5, 0.1093], ["Ga", 0.6667, 0.8333, 0.1093], ["Ga", 0.5, 0.0, 0.1093], ["Ga", 0.6667, 0.3333, 0.1093], ["Ga", 0.8333, 0.6667, 0.1093], ["Ga", 0.8333, 0.1667, 0.1093], ["N", 0.1667, 0.6667, 0.1228], ["N", 0.3333, 1.0, 0.1228], ["N", 0.1667, 0.1667, 0.1228], ["N", 0.3333, 0.5, 0.1228], ["N", 0.5, 0.8333, 0.1228], ["N", 0.5, 0.3333, 0.1228], ["N", 0.6667, 0.6667, 0.1228], ["N", 0.8333, 1.0, 0.1228], ["N", 0.6667, 0.1667, 0.1228], ["N", 0.8333, 0.5, 0.1228], ["N", 0.0, 0.8333, 0.1228], ["N", 1.0, 0.3333, 0.1228], ["Ga", 0.1667, 0.6667, 0.164], ["Ga", 0.3333, 1.0, 0.164], ["Ga", 0.1667, 0.1667, 0.164], ["Ga", 0.3333, 0.5, 0.164], ["Ga", 0.5, 0.8333, 0.164], ["Ga", 0.5, 0.3333, 0.164], ["Ga", 0.6667, 0.6667, 0.164], ["Ga", 0.8333, 1.0, 0.164], ["Ga", 0.6667, 0.1667, 0.164], ["Ga", 0.8333, 0.5, 0.164], ["Ga", 0.0, 0.8333, 0.164], ["Ga", 1.0, 0.3333, 0.164], ["N", 0.0, 0.5, 0.1775], ["N", 0.1667, 0.8333, 0.1775], ["N", 0.0, 0.0, 0.1775], ["N", 0.1667, 0.3333, 0.1775], ["N", 0.3333, 0.6667, 0.1775], ["N", 0.3333, 0.1667, 0.1775], ["N", 0.5, 0.5, 0.1775], ["N", 0.6667, 0.8333, 0.1775], ["N", 0.5, 0.0, 0.1775], ["N", 0.6667, 0.3333, 0.1775], ["N", 0.8333, 0.6667, 0.1775], ["N", 0.8333, 0.1667, 0.1775], ["Ga", 0.0, 0.5, 0.2187], ["Ga", 0.1667, 0.8333, 0.2187], ["Ga", 0.0, 0.0, 0.2187], ["Ga", 0.1667, 0.3333, 0.2187], ["Ga", 0.3333, 0.6667, 0.2187], ["Ga", 0.3333, 0.1667, 0.2187], ["Ga", 0.5, 0.5, 0.2187], ["Ga", 0.6667, 0.8333, 0.2187], ["Ga", 0.5, 0.0, 0.2187], ["Ga", 0.6667, 0.3333, 0.2187], ["Ga", 0.8333, 0.6667, 0.2187], ["Ga", 0.8333, 0.1667, 0.2187], ["N", 0.1667, 0.6667, 0.2321], ["N", 0.3333, 1.0, 0.2321], ["N", 0.1667, 0.1667, 0.2321], ["N", 0.3333, 0.5, 0.2321], ["N", 0.5, 0.8333, 0.2321], ["N", 0.5, 0.3333, 0.2321], ["N", 0.6667, 0.6667, 0.2321], ["N", 0.8333, 1.0, 0.2321], ["N", 0.6667, 0.1667, 0.2321], ["N", 0.8333, 0.5, 0.2321], ["N", 0.0, 0.8333, 0.2321], ["N", 1.0, 0.3333, 0.2321], ["H", 0.3333, 1.0, 0.2536], ["H", 0.1667, 0.1667, 0.2536], ["H", 0.3333, 0.5, 0.2536], ["H", 0.5, 0.8333, 0.2536], ["H", 0.6667, 0.6667, 0.2536], ["H", 0.6667, 0.1667, 0.2536], ["H", 0.8333, 0.5, 0.2536], ["H", 0.0, 0.8333, 0.2536], ["H", 1.0, 0.3333, 0.2536], ["O", 0.5365, 0.1086, 0.8148], ["Ga", 0.7232, 0.7223, 0.7683], ["O", 0.3251, 0.9905, 0.723], ["O", 0.0504, 0.5187, 0.9652], ["O", 0.1261, 0.2782, 0.9583], ["O", 0.0102, 0.1485, 0.6787], ["O", 0.2893, 0.6307, 0.7694], ["Ga", 0.6752, 0.6736, 0.6505], ["O", 0.7813, 0.0563, 0.8257], ["O", 0.7443, 0.1002, 0.7755], ["Ga", 0.1359, 0.112, 0.9451], ["Ga", 0.6559, 0.2967, 0.8175], ["Al", 0.8338, 0.8415, 0.9474], ["O", 0.0184, 0.1136, 0.8019], ["O", 0.2429, 0.8962, 0.818], ["O", 0.8072, 0.1533, 0.6286], ["Al", 0.9468, 0.7295, 0.851], ["Ga", 0.8272, 0.4899, 0.6507], ["O", 0.3867, 0.9444, 0.8674], ["O", 0.3592, 0.5342, 0.72], ["Ga", 0.4708, 0.0103, 0.7014], ["Ga", 0.6812, 0.505, 0.7128], ["Ga", 0.2111, 0.2036, 0.8036], ["Ga", 0.3551, 0.371, 0.7106], ["O", 0.5409, 0.5752, 0.7691], ["O", 0.2943, 0.3712, 0.7829], ["O", 0.6032, 0.3299, 0.8538], ["Ga", 0.0572, 0.8051, 0.8008], ["O", 0.1527, 0.9868, 0.9229], ["Ga", 0.7034, 0.0062, 0.7423], ["O", 0.6768, 0.0156, 0.6692], ["O", 0.6429, 0.1089, 0.7208], ["O", 0.7925, 0.8418, 0.6717], ["O", 0.3521, 0.3491, 0.6718], ["O", 0.477, 0.6665, 0.6683], ["O", 0.7187, 0.7905, 0.8055], ["Ga", 0.1543, 0.1676, 0.6536], ["Ga", 0.9149, 0.2197, 0.7957], ["Ga", 0.2858, 0.7954, 0.7515], ["O", 0.0269, 0.2881, 0.7585], ["Al", 0.134, 0.6448, 0.6486], ["Ga", 0.8522, 0.8657, 0.7077], ["Ga", 0.9994, 0.488, 0.8303], ["O", 0.8385, 0.8933, 0.9138], ["O", 0.8416, 0.219, 0.9577], ["O", 0.9785, 0.6082, 0.6742], ["Ga", 0.7452, 0.4308, 0.88], ["Al", 0.025, 0.5335, 0.7028], ["O", 0.6712, 0.8192, 0.9626], ["Ga", 0.0206, 0.212, 0.7195], ["Ga", 0.1077, 0.6121, 0.8849], ["O", 0.1968, 0.3327, 0.6307], ["Ga", 0.6877, 0.89, 0.8984], ["O", 0.1966, 0.6287, 0.8506], ["O", 0.6771, 0.3522, 0.9602], ["O", 0.6488, 0.4975, 0.6736], ["O", 0.1809, 0.5776, 0.6802], ["O", 0.8088, 0.4518, 0.7213], ["Ga", 0.3555, 0.6757, 0.6951], ["Ga", 0.0053, 0.7526, 0.742], ["Al", 0.6636, 0.1602, 0.6487], ["O", 0.6926, 0.8134, 0.8641], ["O", 0.2961, 0.2449, 0.8378], ["O", 0.2344, 0.7576, 0.9105], ["O", 0.0954, 0.6578, 0.7306], ["O", 0.9892, 0.5186, 0.6275], ["Ga", 0.5379, 0.0784, 0.888], ["O", 0.8175, 0.6759, 0.9599], ["Ga", 0.3299, 0.0117, 0.9463], ["O", 0.9002, 0.7441, 0.7735], ["O", 0.1959, 0.2064, 0.7217], ["O", 0.0754, 0.7759, 0.8765], ["Ga", 0.345, 0.5018, 0.6457], ["O", 0.9798, 0.6426, 0.8224], ["Ga", 0.6673, 0.5004, 0.9447], ["O", 0.98, 0.8759, 0.83], ["O", 0.2084, 0.0449, 0.6713], ["Ga", 0.5, 0.33, 0.6508], ["Ga", 0.201, 0.0414, 0.7101], ["Ga", 0.7796, 0.2833, 0.7074], ["O", 0.1963, 0.8248, 0.6321], ["O", 0.8328, 0.3367, 0.8137], ["O", 0.4162, 0.7951, 0.7254], ["O", 0.0254, 0.8942, 0.7184], ["O", 0.8644, 0.0267, 0.7252], ["O", 0.4854, 0.8224, 0.824], ["Ga", 0.4591, 0.375, 0.7706], ["Ga", 0.4742, 0.3799, 0.8369], ["O", 0.8005, 0.6333, 0.6303], ["Ga", 0.3697, 0.0283, 0.7918], ["O", 0.5177, 0.5153, 0.9611], ["O", 0.2882, 0.629, 0.6292], ["O", 0.6545, 0.4981, 0.9071], ["O", 0.9305, 0.4731, 0.8698], ["Ga", 0.5317, 0.858, 0.6509], ["O", 0.5132, 0.5547, 0.8503], ["O", 0.7631, 0.6886, 0.7262], ["O", 0.0766, 0.3984, 0.8097], ["O", 0.9768, 0.9821, 0.965], ["O", 0.9966, 0.0379, 0.6301], ["O", 0.5698, 0.391, 0.8022], ["O", 0.3516, 0.6619, 0.9611], ["O", 0.6321, 0.01, 0.9097], ["O", 0.1603, 0.8467, 0.7675], ["O", 0.7854, 0.6152, 0.865], ["Ga", 0.5081, 0.6687, 0.9456], ["O", 0.5043, 0.4997, 0.629], ["O", 0.3003, 0.1474, 0.9646], ["O", 0.3297, 0.1624, 0.7807], ["O", 0.6514, 0.324, 0.6288], ["O", 0.3899, 0.8622, 0.6741], ["O", 0.6823, 0.2579, 0.9028], ["O", 0.5049, 0.377, 0.7306], ["O", 0.225, 0.834, 0.9642], ["Ga", 0.3203, 0.8096, 0.8387], ["Ga", 0.3328, 0.0022, 0.6494], ["Ga", 0.6417, 0.6309, 0.8816], ["O", 0.5524, 0.6941, 0.909], ["Ga", 0.4537, 0.6637, 0.7502], ["Ga", 0.1753, 0.4413, 0.7757], ["Ga", 0.6092, 0.9948, 0.8034], ["O", 0.4435, 0.932, 0.7738], ["O", 0.3994, 0.0695, 0.9112], ["Ga", 0.1966, 0.6636, 0.9432], ["Ga", 0.5795, 0.7288, 0.8323], ["O", 0.5148, 0.0578, 0.9616], ["O", 0.9711, 0.3492, 0.7093], ["Ga", 0.6727, 0.1862, 0.9391], ["Ga", 0.8737, 0.9568, 0.8199], ["O", 0.6408, 0.8062, 0.6277], ["O", 0.1108, 0.4921, 0.9162], ["O", 0.499, 0.1423, 0.6706], ["O", 0.3514, 0.1705, 0.6288], ["Ga", 0.233, 0.9181, 0.8935], ["O", 0.6371, 0.8219, 0.7517], ["Ga", 0.8526, 0.0387, 0.6549], ["O", 0.5079, 0.0032, 0.6281], ["O", 0.774, 0.3127, 0.6698], ["Ga", 0.0207, 0.3613, 0.9436]]}, "structure_after_r2scan": {"lattice_angstrom": [[9.567, 5.524, 0.0], [-9.567, 5.524, 0.0], [0.0, 0.0, 47.509]], "sites_fractional": [["Ga", 0.9968, 0.4988, 0.5898], ["Ga", 0.1672, 0.8315, 0.5927], ["Ga", 0.9968, 0.0027, 0.5922], ["Ga", 0.167, 0.3316, 0.5918], ["Ga", 0.3251, 0.6626, 0.5907], ["Ga", 0.3342, 0.1683, 0.5897], ["Ga", 0.5014, 0.502, 0.5894], ["Ga", 0.6623, 0.8313, 0.5893], ["Ga", 0.4999, 0.0006, 0.5892], ["Ga", 0.6633, 0.3331, 0.5894], ["Ga", 0.8307, 0.6637, 0.5917], ["Ga", 0.831, 0.1658, 0.5907], ["N", 0.1631, 0.6669, 0.5766], ["N", 0.3306, 0.9986, 0.5773], ["N", 0.1655, 0.1656, 0.5773], ["N", 0.3323, 0.4995, 0.5773], ["N", 0.4938, 0.8299, 0.577], ["N", 0.4986, 0.335, 0.5762], ["N", 0.6676, 0.6673, 0.5765], ["N", 0.8301, 0.9984, 0.5769], ["N", 0.6655, 0.1679, 0.5762], ["N", 0.8301, 0.4989, 0.5765], ["N", 0.9997, 0.8341, 0.5796], ["N", 0.001, 0.3326, 0.5779], ["Ga", 0.1664, 0.6673, 0.536], ["Ga", 0.3324, 0.9993, 0.5362], ["Ga", 0.1662, 0.1666, 0.5364], ["Ga", 0.3329, 0.4998, 0.5362], ["Ga", 0.4989, 0.8325, 0.536], ["Ga", 0.4999, 0.3335, 0.5356], ["Ga", 0.6673, 0.6667, 0.5359], ["Ga", 0.8334, 1.0, 0.5362], ["Ga", 0.6669, 0.167, 0.5357], ["Ga", 0.8329, 0.5002, 0.5359], ["Ga", 0.0002, 0.8336, 0.5374], ["Ga", 0.0005, 0.3332, 0.5365], ["N", 0.0, 0.5, 0.5224], ["N", 0.1667, 0.8333, 0.5224], ["N", 0.0, 0.0, 0.5224], ["N", 0.1667, 0.3333, 0.5224], ["N", 0.3333, 0.6667, 0.5224], ["N", 0.3333, 0.1667, 0.5224], ["N", 0.5, 0.5, 0.5224], ["N", 0.6667, 0.8333, 0.5224], ["N", 0.5, 0.0, 0.5224], ["N", 0.6667, 0.3333, 0.5224], ["N", 0.8333, 0.6667, 0.5224], ["N", 0.8333, 0.1667, 0.5224], ["Ga", 0.0, 0.5, 0.4812], ["Ga", 0.1667, 0.8333, 0.4812], ["Ga", 0.0, 0.0, 0.4812], ["Ga", 0.1667, 0.3333, 0.4812], ["Ga", 0.3333, 0.6667, 0.4812], ["Ga", 0.3333, 0.1667, 0.4812], ["Ga", 0.5, 0.5, 0.4812], ["Ga", 0.6667, 0.8333, 0.4812], ["Ga", 0.5, 0.0, 0.4812], ["Ga", 0.6667, 0.3333, 0.4812], ["Ga", 0.8333, 0.6667, 0.4812], ["Ga", 0.8333, 0.1667, 0.4812], ["N", 0.1667, 0.6667, 0.4678], ["N", 0.3333, 1.0, 0.4678], ["N", 0.1667, 0.1667, 0.4678], ["N", 0.3333, 0.5, 0.4678], ["N", 0.5, 0.8333, 0.4678], ["N", 0.5, 0.3333, 0.4678], ["N", 0.6667, 0.6667, 0.4678], ["N", 0.8333, 1.0, 0.4678], ["N", 0.6667, 0.1667, 0.4678], ["N", 0.8333, 0.5, 0.4678], ["N", 0.0, 0.8333, 0.4678], ["N", 1.0, 0.3333, 0.4678], ["Ga", 0.1667, 0.6667, 0.4266], ["Ga", 0.3333, 1.0, 0.4266], ["Ga", 0.1667, 0.1667, 0.4266], ["Ga", 0.3333, 0.5, 0.4266], ["Ga", 0.5, 0.8333, 0.4266], ["Ga", 0.5, 0.3333, 0.4266], ["Ga", 0.6667, 0.6667, 0.4266], ["Ga", 0.8333, 1.0, 0.4266], ["Ga", 0.6667, 0.1667, 0.4266], ["Ga", 0.8333, 0.5, 0.4266], ["Ga", 0.0, 0.8333, 0.4266], ["Ga", 1.0, 0.3333, 0.4266], ["N", 0.0, 0.5, 0.4131], ["N", 0.1667, 0.8333, 0.4131], ["N", 0.0, 0.0, 0.4131], ["N", 0.1667, 0.3333, 0.4131], ["N", 0.3333, 0.6667, 0.4131], ["N", 0.3333, 0.1667, 0.4131], ["N", 0.5, 0.5, 0.4131], ["N", 0.6667, 0.8333, 0.4131], ["N", 0.5, 0.0, 0.4131], ["N", 0.6667, 0.3333, 0.4131], ["N", 0.8333, 0.6667, 0.4131], ["N", 0.8333, 0.1667, 0.4131], ["Ga", 0.0, 0.5, 0.3719], ["Ga", 0.1667, 0.8333, 0.3719], ["Ga", 0.0, 0.0, 0.3719], ["Ga", 0.1667, 0.3333, 0.3719], ["Ga", 0.3333, 0.6667, 0.3719], ["Ga", 0.3333, 0.1667, 0.3719], ["Ga", 0.5, 0.5, 0.3719], ["Ga", 0.6667, 0.8333, 0.3719], ["Ga", 0.5, 0.0, 0.3719], ["Ga", 0.6667, 0.3333, 0.3719], ["Ga", 0.8333, 0.6667, 0.3719], ["Ga", 0.8333, 0.1667, 0.3719], ["N", 0.1667, 0.6667, 0.3584], ["N", 0.3333, 1.0, 0.3584], ["N", 0.1667, 0.1667, 0.3584], ["N", 0.3333, 0.5, 0.3584], ["N", 0.5, 0.8333, 0.3584], ["N", 0.5, 0.3333, 0.3584], ["N", 0.6667, 0.6667, 0.3584], ["N", 0.8333, 1.0, 0.3584], ["N", 0.6667, 0.1667, 0.3584], ["N", 0.8333, 0.5, 0.3584], ["N", 0.0, 0.8333, 0.3584], ["N", 1.0, 0.3333, 0.3584], ["H", 0.3333, 1.0, 0.337], ["H", 0.1667, 0.1667, 0.337], ["H", 0.3333, 0.5, 0.337], ["H", 0.5, 0.8333, 0.337], ["H", 0.6667, 0.6667, 0.337], ["H", 0.6667, 0.1667, 0.337], ["H", 0.8333, 0.5, 0.337], ["H", 0.0, 0.8333, 0.337], ["H", 1.0, 0.3333, 0.337], ["Ga", 0.0057, 0.5033, 0.0022], ["Ga", 0.1741, 0.8337, 0.0008], ["Ga", 0.9986, 0.9979, 0.003], ["Ga", 0.1644, 0.3261, 0.9981], ["Ga", 0.3352, 0.6664, 0.0003], ["Ga", 0.3332, 0.1666, 0.0022], ["Ga", 0.5022, 0.5, 0.0003], ["Ga", 0.6674, 0.834, 0.0011], ["Ga", 0.5039, 0.0061, 0.9992], ["Ga", 0.6691, 0.3341, 0.9991], ["Ga", 0.8345, 0.6675, 0.9995], ["Ga", 0.8363, 0.1726, 0.9977], ["N", 0.1725, 0.6682, 0.015], ["N", 0.3378, 0.0024, 0.0145], ["N", 0.1655, 0.1661, 0.0145], ["N", 0.3316, 0.4952, 0.0122], ["N", 0.501, 0.8364, 0.0128], ["N", 0.5027, 0.3343, 0.0133], ["N", 0.6684, 0.6671, 0.0143], ["N", 0.8321, 0.0044, 0.0133], ["N", 0.6721, 0.1705, 0.013], ["N", 0.8356, 0.5019, 0.0129], ["N", 0.0031, 0.8306, 0.0134], ["N", 0.0026, 0.332, 0.013], ["Ga", 0.1678, 0.6672, 0.0553], ["Ga", 0.3342, 0.0001, 0.055], ["Ga", 0.1668, 0.1676, 0.0552], ["Ga", 0.3325, 0.4988, 0.0541], ["Ga", 0.4999, 0.8342, 0.0543], ["Ga", 0.501, 0.3338, 0.0546], ["Ga", 0.6671, 0.6666, 0.0549], ["Ga", 0.8325, 0.0014, 0.0546], ["Ga", 0.6677, 0.1673, 0.0542], ["Ga", 0.8332, 0.5004, 0.0544], ["Ga", 0.0004, 0.832, 0.0547], ["Ga", 0.0002, 0.3322, 0.0543], ["N", 0.0, 0.5, 0.0681], ["N", 0.1667, 0.8333, 0.0681], ["N", 0.0, 0.0, 0.0681], ["N", 0.1667, 0.3333, 0.0681], ["N", 0.3333, 0.6667, 0.0681], ["N", 0.3333, 0.1667, 0.0681], ["N", 0.5, 0.5, 0.0681], ["N", 0.6667, 0.8333, 0.0681], ["N", 0.5, 0.0, 0.0681], ["N", 0.6667, 0.3333, 0.0681], ["N", 0.8333, 0.6667, 0.0681], ["N", 0.8333, 0.1667, 0.0681], ["Ga", 0.0, 0.5, 0.1093], ["Ga", 0.1667, 0.8333, 0.1093], ["Ga", 0.0, 0.0, 0.1093], ["Ga", 0.1667, 0.3333, 0.1093], ["Ga", 0.3333, 0.6667, 0.1093], ["Ga", 0.3333, 0.1667, 0.1093], ["Ga", 0.5, 0.5, 0.1093], ["Ga", 0.6667, 0.8333, 0.1093], ["Ga", 0.5, 0.0, 0.1093], ["Ga", 0.6667, 0.3333, 0.1093], ["Ga", 0.8333, 0.6667, 0.1093], ["Ga", 0.8333, 0.1667, 0.1093], ["N", 0.1667, 0.6667, 0.1228], ["N", 0.3333, 1.0, 0.1228], ["N", 0.1667, 0.1667, 0.1228], ["N", 0.3333, 0.5, 0.1228], ["N", 0.5, 0.8333, 0.1228], ["N", 0.5, 0.3333, 0.1228], ["N", 0.6667, 0.6667, 0.1228], ["N", 0.8333, 1.0, 0.1228], ["N", 0.6667, 0.1667, 0.1228], ["N", 0.8333, 0.5, 0.1228], ["N", 0.0, 0.8333, 0.1228], ["N", 1.0, 0.3333, 0.1228], ["Ga", 0.1667, 0.6667, 0.164], ["Ga", 0.3333, 1.0, 0.164], ["Ga", 0.1667, 0.1667, 0.164], ["Ga", 0.3333, 0.5, 0.164], ["Ga", 0.5, 0.8333, 0.164], ["Ga", 0.5, 0.3333, 0.164], ["Ga", 0.6667, 0.6667, 0.164], ["Ga", 0.8333, 1.0, 0.164], ["Ga", 0.6667, 0.1667, 0.164], ["Ga", 0.8333, 0.5, 0.164], ["Ga", 0.0, 0.8333, 0.164], ["Ga", 1.0, 0.3333, 0.164], ["N", 0.0, 0.5, 0.1775], ["N", 0.1667, 0.8333, 0.1775], ["N", 0.0, 0.0, 0.1775], ["N", 0.1667, 0.3333, 0.1775], ["N", 0.3333, 0.6667, 0.1775], ["N", 0.3333, 0.1667, 0.1775], ["N", 0.5, 0.5, 0.1775], ["N", 0.6667, 0.8333, 0.1775], ["N", 0.5, 0.0, 0.1775], ["N", 0.6667, 0.3333, 0.1775], ["N", 0.8333, 0.6667, 0.1775], ["N", 0.8333, 0.1667, 0.1775], ["Ga", 0.0, 0.5, 0.2187], ["Ga", 0.1667, 0.8333, 0.2187], ["Ga", 0.0, 0.0, 0.2187], ["Ga", 0.1667, 0.3333, 0.2187], ["Ga", 0.3333, 0.6667, 0.2187], ["Ga", 0.3333, 0.1667, 0.2187], ["Ga", 0.5, 0.5, 0.2187], ["Ga", 0.6667, 0.8333, 0.2187], ["Ga", 0.5, 0.0, 0.2187], ["Ga", 0.6667, 0.3333, 0.2187], ["Ga", 0.8333, 0.6667, 0.2187], ["Ga", 0.8333, 0.1667, 0.2187], ["N", 0.1667, 0.6667, 0.2321], ["N", 0.3333, 1.0, 0.2321], ["N", 0.1667, 0.1667, 0.2321], ["N", 0.3333, 0.5, 0.2321], ["N", 0.5, 0.8333, 0.2321], ["N", 0.5, 0.3333, 0.2321], ["N", 0.6667, 0.6667, 0.2321], ["N", 0.8333, 1.0, 0.2321], ["N", 0.6667, 0.1667, 0.2321], ["N", 0.8333, 0.5, 0.2321], ["N", 0.0, 0.8333, 0.2321], ["N", 1.0, 0.3333, 0.2321], ["H", 0.3333, 1.0, 0.2536], ["H", 0.1667, 0.1667, 0.2536], ["H", 0.3333, 0.5, 0.2536], ["H", 0.5, 0.8333, 0.2536], ["H", 0.6667, 0.6667, 0.2536], ["H", 0.6667, 0.1667, 0.2536], ["H", 0.8333, 0.5, 0.2536], ["H", 0.0, 0.8333, 0.2536], ["H", 1.0, 0.3333, 0.2536], ["O", 0.5385, 0.1068, 0.8149], ["Ga", 0.7259, 0.723, 0.7681], ["O", 0.3276, 0.0024, 0.7226], ["O", 0.0503, 0.515, 0.965], ["O", 0.1257, 0.2751, 0.9581], ["O", 0.0091, 0.1522, 0.6786], ["O", 0.2911, 0.6287, 0.7701], ["Ga", 0.6758, 0.6773, 0.6508], ["O", 0.7854, 0.0556, 0.8254], ["O", 0.745, 0.1021, 0.7755], ["Ga", 0.1352, 0.1076, 0.9447], ["Ga", 0.658, 0.2943, 0.8175], ["Al", 0.8336, 0.8379, 0.947], ["O", 0.0208, 0.1101, 0.801], ["O", 0.2455, 0.8924, 0.818], ["O", 0.8063, 0.1562, 0.6285], ["Al", 0.9486, 0.7267, 0.8509], ["Ga", 0.8272, 0.4944, 0.6511], ["O", 0.3888, 0.9426, 0.8674], ["O", 0.3616, 0.5364, 0.7199], ["Ga", 0.4712, 0.0185, 0.7015], ["Ga", 0.6847, 0.5091, 0.713], ["Ga", 0.2134, 0.2013, 0.8032], ["Ga", 0.3575, 0.3735, 0.7108], ["O", 0.5439, 0.575, 0.7691], ["O", 0.2964, 0.3692, 0.7826], ["O", 0.6045, 0.3265, 0.854], ["Ga", 0.0596, 0.8042, 0.8009], ["O", 0.1535, 0.9846, 0.9222], ["Ga", 0.7011, 0.0068, 0.7425], ["O", 0.6768, 0.0199, 0.6692], ["O", 0.6434, 0.1125, 0.7208], ["O", 0.793, 0.8452, 0.6718], ["O", 0.3544, 0.3531, 0.6719], ["O", 0.476, 0.6704, 0.6684], ["O", 0.7226, 0.7909, 0.8054], ["Ga", 0.1516, 0.1701, 0.6537], ["Ga", 0.9165, 0.2179, 0.7957], ["Ga", 0.2867, 0.7895, 0.753], ["O", 0.0278, 0.2885, 0.7588], ["Al", 0.1336, 0.6476, 0.649], ["Ga", 0.8507, 0.8687, 0.7081], ["Ga", 0.0009, 0.4847, 0.8302], ["O", 0.8395, 0.8912, 0.9136], ["O", 0.8412, 0.216, 0.9575], ["O", 0.9793, 0.6129, 0.6743], ["Ga", 0.7473, 0.4288, 0.8798], ["Al", 0.0223, 0.5368, 0.7034], ["O", 0.671, 0.8161, 0.9624], ["Ga", 0.0201, 0.2148, 0.7199], ["Ga", 0.1094, 0.6094, 0.8846], ["O", 0.1982, 0.3349, 0.6306], ["Ga", 0.6877, 0.8864, 0.8982], ["O", 0.1991, 0.6261, 0.8506], ["O", 0.6759, 0.3487, 0.96], ["O", 0.6516, 0.5015, 0.6736], ["O", 0.1796, 0.5808, 0.6805], ["O", 0.8159, 0.4589, 0.7206], ["Ga", 0.3542, 0.6781, 0.6955], ["Ga", 0.0132, 0.761, 0.7421], ["Al", 0.6639, 0.1644, 0.6487], ["O", 0.6938, 0.8108, 0.8641], ["O", 0.2973, 0.2429, 0.8376], ["O", 0.238, 0.7552, 0.9102], ["O", 0.0992, 0.6627, 0.7307], ["O", 0.989, 0.5238, 0.6275], ["Ga", 0.5391, 0.0765, 0.8877], ["O", 0.816, 0.6723, 0.9596], ["Ga", 0.3287, 0.008, 0.9459], ["O", 0.9043, 0.7462, 0.7733], ["O", 0.1955, 0.2107, 0.7213], ["O", 0.0773, 0.7732, 0.8764], ["Ga", 0.3454, 0.5042, 0.6461], ["O", 0.9826, 0.6405, 0.8223], ["Ga", 0.6659, 0.4962, 0.9444], ["O", 0.9816, 0.8731, 0.8301], ["O", 0.2062, 0.0478, 0.6709], ["Ga", 0.5004, 0.3317, 0.6511], ["Ga", 0.2001, 0.0465, 0.7099], ["Ga", 0.7817, 0.2862, 0.7074], ["O", 0.1977, 0.8272, 0.632], ["O", 0.8351, 0.3365, 0.8133], ["O", 0.4151, 0.7944, 0.726], ["O", 0.0253, 0.8983, 0.7184], ["O", 0.8623, 0.0298, 0.7249], ["O", 0.4879, 0.82, 0.8239], ["Ga", 0.4624, 0.375, 0.7706], ["Ga", 0.4759, 0.3766, 0.8368], ["O", 0.7998, 0.6367, 0.6301], ["Ga", 0.3714, 0.0262, 0.7918], ["O", 0.5169, 0.512, 0.9609], ["O", 0.2867, 0.6293, 0.6292], ["O", 0.6533, 0.4944, 0.907], ["O", 0.932, 0.4705, 0.8699], ["Ga", 0.5313, 0.8617, 0.6514], ["O", 0.516, 0.5525, 0.8498], ["O", 0.7607, 0.6915, 0.7261], ["O", 0.0792, 0.3957, 0.8102], ["O", 0.9765, 0.9783, 0.9647], ["O", 0.9951, 0.0426, 0.6298], ["O", 0.573, 0.3898, 0.8023], ["O", 0.3518, 0.6594, 0.9609], ["O", 0.6329, 0.0074, 0.9094], ["O", 0.1664, 0.8512, 0.7678], ["O", 0.7872, 0.6123, 0.8649], ["Ga", 0.5079, 0.6654, 0.9453], ["O", 0.5042, 0.5027, 0.6291], ["O", 0.2989, 0.1431, 0.9644], ["O", 0.3333, 0.1615, 0.7807], ["O", 0.6518, 0.327, 0.6287], ["O", 0.3903, 0.8683, 0.6746], ["O", 0.6837, 0.2555, 0.9027], ["O", 0.5087, 0.3793, 0.7304], ["O", 0.2232, 0.8303, 0.9638], ["Ga", 0.3233, 0.8068, 0.8387], ["Ga", 0.332, 0.005, 0.6497], ["Ga", 0.6425, 0.6276, 0.8812], ["O", 0.5521, 0.6907, 0.9088], ["Ga", 0.456, 0.6637, 0.7503], ["Ga", 0.1774, 0.4393, 0.7762], ["Ga", 0.6118, 0.9938, 0.8034], ["O", 0.4464, 0.9301, 0.774], ["O", 0.4015, 0.068, 0.9112], ["Ga", 0.1967, 0.6599, 0.9428], ["Ga", 0.5828, 0.7273, 0.832], ["O", 0.5144, 0.0539, 0.9614], ["O", 0.9733, 0.3527, 0.7092], ["Ga", 0.6718, 0.1808, 0.9386], ["Ga", 0.8778, 0.9564, 0.8198], ["O", 0.6396, 0.809, 0.6278], ["O", 0.1106, 0.4888, 0.916], ["O", 0.4999, 0.1488, 0.6704], ["O", 0.353, 0.1725, 0.6285], ["Ga", 0.2354, 0.9154, 0.893], ["O", 0.6382, 0.8232, 0.7521], ["Ga", 0.8519, 0.0423, 0.6551], ["O", 0.5083, 0.0059, 0.6282], ["O", 0.7753, 0.3162, 0.6698], ["Ga", 0.0207, 0.3578, 0.9432]]}, "definitions": "The barrier for holes is the channel's valence edge less the insulator's, and that for electrons is the insulator's conduction edge less the channel's. By our own rule, the glass's valence edge passes over one filled level for every 20 anions, which in oxides usually puts it 0.2 to 0.7 eV under the highest, and with nitrogen can put it further. Its conduction edge passes over up to as many empty levels that are spread over fewer than ten atoms.", "run_times": ["r²SCAN and HSE06 on the channel's crystal (4 atoms): 11 s on 16 vCPUs (Intel Xeon).", "melt, quench and vibrations of the glass with PET-MAD, 6 runs (125 atoms): 2,692 to 2,818 s each on 4 vCPUs (AMD EPYC).", "r²SCAN relaxation of the glass in the DFT code, 6 runs (125 atoms): 127 to 565 s each on 16 vCPUs (AMD EPYC, Intel Xeon).", "levels of the glass in the DFT code, once with HSE06 and twice with dielectric-dependent PBE0, 6 runs (125 atoms): 370 to 1,237 s each on 16 vCPUs (AMD EPYC, Intel Xeon).", "melt and quench of the insulator on the channel with PET-MAD, 10 runs (307 atoms): 1,261 to 2,136 s each on 16 vCPUs (AMD EPYC).", "r²SCAN relaxation of the stack in the DFT code, 10 runs (397 atoms): 317 to 622 s each on 16 vCPUs (AMD EPYC, Intel Xeon)."]}